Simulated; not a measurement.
{"formula": "MnNi2InN", "space_group": "P4/mmm", "property": "altermagnetism and spin splitting", "method": {"name": "r²SCAN", "program": "dft", "known_error": "Its classing of a given order agreed with a second analysis for all 137 antiferromagnets in our tests, so it is as sure as the calculated order and structure."}, "notes": ["In the calculated order, spins are opposed in all of the Mn–Mn pairs at 3.84 Å and in none at 3.95 Å. The real crystal's pattern can be another.", "The remaining notes are on the crystal's structure and ground state.", "r²SCAN can give a metal moments that are too large, or that the real one lacks, and can choose the wrong order."], "values": {"is_altermagnet": false, "largest_spin_moment_within_a_sphere_μB": 2.86}, "structure": {"cell": {"a": 3.946, "c": 3.841}, "sites": [["Mn", "1a", 0, 0, 0], ["Ni", "2e", 0, 0.5, 0.5], ["In", "1c", 0.5, 0.5, 0], ["N", "1b", 0, 0, 0.5]], "relaxed_in": "r²SCAN", "starting_structure": "a calculated one from the Alexandria database"}, "ground_state": {"method": "r²SCAN", "program": "dft", "energy_above_hull_meV_per_atom": 112, "magnetic_order": "antiferromagnetic"}, "notes_on_the_results": {"notes": ["It isn't an altermagnet, since a translation takes one spin's atoms to the other's, which makes the two spins' bands the same at every k-point. None of the orders that were searched is one."]}}